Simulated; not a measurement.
{"formula": "SbO2F", "space_group": "Cc", "property": "point defect", "of": {"defect": "C on O's site", "site": ["O", "4a", 0.2403, 0.3804, 0.2622]}, "method": {"name": "HSE06 supercell at one k-point, with the atoms held where r²SCAN left them after a search in PBEsol, and corrected for its size", "program": "VASP 6.6.1, with our DFT code for the band gap and the permittivities, and pydefect 0.10.1 for the correction"}, "notes": ["VASP then ran HSE06 on seven of the defect's structures and on the perfect cell, with the atoms held. Those are the states that were stable in r²SCAN or might become so, and the hybrid hasn't tested any other charge. The valence-band top is the perfect cell's highest level, moved by r²SCAN's step from its k-point to the true top, and the gap of 3.2 eV is HSE06's by our DFT code. These values leave out spin–orbit coupling, which hardly changes the ground state's gap.", "The remaining notes are on the crystal's structure and ground state.", "The gap in r²SCAN is typically 20 to 30% too narrow, by our tests."], "caution": "Some of these results are doubtful; see the notes after them.", "structure": {"cell": {"a": 8.618, "b": 5.17, "c": 5.468, "beta": 124.58}, "sites": [["Sb", "4a", 0, 0.2185, 0], ["O", "4a", 0.0665, 0.0781, 0.7489], ["O", "4a", 0.2403, 0.3804, 0.2622], ["F", "4a", 0.4315, 0.0559, 0.7495]], "relaxed_in": "r²SCAN", "starting_structure": "a calculated one from the Materials Project"}, "values": {"host_band_gap_eV": 3.23, "stable_charges": [4, 2, 0, -2], "further_charges_may_be_stable": true, "transition_levels": [{"charges": "+4/+2", "above_valence_band_eV": 2.03, "below_conduction_band_eV": 1.2}, {"charges": "+2/0", "above_valence_band_eV": 2.36, "below_conduction_band_eV": 0.87}, {"charges": "0/-2", "above_valence_band_eV": 2.76, "below_conduction_band_eV": 0.48}]}, "ground_state": {"method": "r²SCAN", "program": "our DFT code", "energy_above_hull_meV_per_atom": 24, "magnetic_order": "none"}, "notes_on_the_results": {"notes": ["Charges from +4 to −2 were calculated, in a supercell of 64 atoms whose images lie 10.1 Å apart. There, at one mean-value k-point, away from Γ, VASP relaxed 26 defect structures with PBEsol, and then, with r²SCAN, the best at each charge that the defect held. A relaxation stops, often at its first step in the second functional, once it is predicted to gain under 4 meV more in the first or 8 meV in the second, and that gain is counted. One that runs out of steps may have up to 50 meV left. The size correction (after Kumagai and Oba) uses a static permittivity of 8.8 to 14.1 by axis. Of two sites it is on the one that is lowest at a charge of −2, by 0.85 eV in PBEsol. Its other charges were started only there, and on another site its levels may differ.", "As the Fermi level rises through the gap, the defect's charge goes from +4 to +2, then 0, then −2. (+4/+2) lies 2.03 eV above the valence-band top and 1.20 eV below the conduction-band bottom. It takes more than one electron at once, but there the charge +3 lies 0.04 eV higher, so near that a negative U isn't shown. (+2/0) lies 2.36 eV above the valence-band top and 0.87 eV below the conduction-band bottom. It takes more than one electron at once (negative U), and there the charge +1 lies 0.29 eV higher. (0/−2) lies 2.76 eV above the valence-band top and 0.48 eV below the conduction-band bottom. It takes more than one electron at once (negative U), and there the charge −1 lies 0.14 eV higher.", "Counting from the valence-band top, the study from r²SCAN's energies, in the same gap, has (+4/+2) at 2.12 eV; (+2/0) at 2.40 eV; (0/−1) at 2.80 eV; (−1/−2) at 2.87 eV.", "At a charge of −2, it has 1 O at 1.19 Å, where O had 2 Sb at 1.91 Å (of which 2 Sb are now 2.14 to 2.17 Å away), and one O atom has moved 2.0 Å towards the defect's site. At a charge of 0, it has 1 O at 1.18 Å, where O had 2 Sb at 1.91 Å (of which 2 Sb are now 2.15 to 2.17 Å away), and lies 0.3 Å off the site, and one O atom has moved 2.0 Å towards the defect's site. At a charge of +2, it has 2 O at 1.20 to 1.37 Å, where O had 2 Sb at 1.91 Å (of which 2 Sb are now 2.39 to 3.99 Å away), and lies 1.5 Å off the site, and one Sb atom has moved 2.0 Å away from the defect's site. At a charge of +4, it has 2 O at 1.21 to 1.36 Å, where O had 2 Sb at 1.91 Å (of which 2 Sb are now 2.40 to 4.38 Å away), and lies 1.6 Å off the site, and one Sb atom has moved 2.4 Å away from the defect's site.", "At a charge of +1, HSE06 leaves a force of 1.9 eV/Å, net of any in the perfect cell, on an atom of a localised state that misses being stable by 0.29 eV, so that state might gain up to some tenths of an eV by relaxing.", "Not every starting structure settled in the search for a distortion that traps an electron at a charge of +2, so a lower state at a charge of +1 may have been missed.", "No charge more positive than +4 was calculated, though it may reach one, so a level may be missing. Only the nearest neighbours are listed, so longer bonds may be left out.", "HSE06 often makes so wide a gap too narrow, by a few tenths of an eV or, in the widest, by over 2 eV, so levels may lie further from one edge or both than is given, and one just inside the true gap may be missed.", "The remaining notes are on the crystal's structure and ground state.", "The crystal lies 24 meV per atom above another structure of this formula, one from our own calculations in space group P2_1/c, whose strongest bonds, judged by their lengths, form layers."], "on_the_method": {"known_error": "Only two deep acceptors' levels were checked, which were 0.06 and 0.13 eV deeper than measured."}}, "run_times": {"this_property": ["Our DFT code, r²SCAN single point (8 atoms, 100 k-points): 8 s on 4 vCPUs (Intel Xeon 6975P-C).", "Our DFT code, HSE06 single point with band energies (8 atoms, 100 k-points, bands at 2 k-points): 24 s on 16 vCPUs (Intel Xeon).", "Our DFT code, r²SCAN single point with band energies (8 atoms, 196 k-points, bands at 4 k-points): 11 s on 4 vCPUs (Intel Xeon).", "Our DFT code, r²SCAN DFPT Γ-point phonons, permittivity and Born charges with their ground state (8 atoms, 144 k-points, further k-points of its own for the field's response): 36 s on 16 vCPUs (Intel Xeon).", "pydefect, finite-size charge corrections, 40 runs: 2 to 4 s each on 4 vCPUs, summing to 1.8 min.", "Its runs, timed or not, include those on the perfect crystal, and the semilocal search for the defect's structures."]}}